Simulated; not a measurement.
{"formula": "WO3", "space_group": "P2_1/c", "property": "point defect", "of": {"defect": "interstitial W"}, "method": {"name": "HSE06 supercell at one k-point, with the atoms relaxed from where r²SCAN left them after a search in PBEsol, and corrected for its size, with r²SCAN's changes of energy in a larger supercell of 128 atoms", "program": "VASP 6.6.1, with our DFT code for the band gap and the permittivities, and pydefect 0.10.1 for the correction", "known_error": "This sort of defect wasn't checked systematically, but donors' levels deeper than 0.1 eV were 0.3 eV from measured ones on average, and anion vacancies' 0.5 eV; those tests had no larger supercell and no relaxation in the hybrid."}, "notes": ["Charges from +6 to +2 were calculated, in a supercell of 64 atoms whose images lie 10.5 Å apart. There, at one mean-value k-point, away from Γ, VASP relaxed 35 defect structures with PBEsol, and then, with r²SCAN, the best at each charge that the defect held. A relaxation stops, often at its first step in the second functional, once it is predicted to gain under 4 meV more in the first or 8 meV in the second, and that gain is counted. One that runs out of steps may have up to 50 meV left. The size correction (after Kumagai and Oba) uses a static permittivity of 11 to over 200 by axis.", "VASP then relaxed the perfect cell and five of the defect's structures in HSE06, on the same lattice. The perfect cell's atoms moved by up to 0.07 Å, which gained 0.17 eV, and the defect's structures were given the same moves beforehand. The valence-band top is the perfect cell's highest level, moved by r²SCAN's step from its k-point to the true top, and the gap of 2.9 eV is HSE06's by our DFT code. These values leave out spin–orbit coupling, which narrows the ground state's gap by 0.08 eV.", "Each charge's spin was chosen in PBEsol, at a k-point that splits degenerate levels, so a higher one may be the true one. Only its likeliest places were calculated, so a lower one may have been missed. Only the nearest neighbours are listed, so longer bonds may be left out.", "The remaining notes are on the crystal's structure and ground state.", "The gap in r²SCAN is typically 20 to 30% too narrow, by our tests."], "values": {"host_band_gap_eV": 2.9, "stable_charges": null, "transition_levels": [{"charges": "+6/+3", "above_valence_band_eV": 2.75, "below_conduction_band_eV": 0.15}, {"charges": "+3/+2", "above_valence_band_eV": null, "below_conduction_band_eV": null}, {"charges": "+2/+1", "above_valence_band_eV": null, "below_conduction_band_eV": null}, {"charges": "+1/0", "above_valence_band_eV": null, "below_conduction_band_eV": null}]}, "structure": {"cell": {"a": 7.341, "b": 7.554, "c": 10.603, "beta": 133.12}, "sites": [["W", "4e", 0.0331, 0.0301, 0.2807], ["W", "4e", 0.4688, 0.5255, 0.7168], ["O", "4e", 0.0229, 0.2406, 0.7353], ["O", "4e", 0.2134, 0.0106, 0.9951], ["O", "4e", 0.2238, 0.0355, 0.5055], ["O", "4e", 0.2787, 0.5339, 0.2787], ["O", "4e", 0.2801, 0.5336, 0.7807], ["O", "4e", 0.5026, 0.7405, 0.2206]], "relaxed_in": "r²SCAN", "starting_structure": "a measured one from the Crystallography Open Database"}, "ground_state": {"method": "r²SCAN", "program": "our DFT code", "energy_above_hull_meV_per_atom": 0, "magnetic_order": "none"}, "notes_on_the_results": {"notes": ["With r²SCAN, VASP also relaxed the states that are stable or nearly so in a larger supercell, of 128 atoms whose images lie 13.0 Å apart, and corrected them likewise. That changed their energies by +0.53 eV at +6 and +0.24 eV at +5. HSE06 wasn't run in that cell, and its energies at those charges are given the same changes.", "As the Fermi level rises through the gap, the defect's charge seems to go from +6 to +3, then +2, then +1, then 0. (+6/+3) lies 2.75 eV above the valence-band top and 0.15 eV below the conduction-band bottom. It takes more than one electron at once, but there the charge +5 lies 0.00 eV higher by a hydrogen-like estimate and +4 lies 0.05 eV higher by a hydrogen-like estimate, so near that a negative U isn't shown. (+3/+2) isn't settled: at a charge of +2, a further electron may well be held like the one before it, but this method can't show by how much. (+2/+1) isn't settled: at a charge of +2, a further electron may well be held like the one before it, but this method can't show by how much. (+1/0) isn't settled: at a charge of +1, a further electron may well be held like the one before it, but this method can't show by how much. It isn't known whether the defect can turn negative.", "Counting from the valence-band top, the study from r²SCAN's energies, in the same gap, has (+6/+5) shallow, about 0.15 eV from the conduction-band bottom by a hydrogen-like model; (+5/+4) shallow, about 0.11 eV from the conduction-band bottom by a hydrogen-like model; (+4/+3) shallow, about 0.068 eV from the conduction-band bottom by a hydrogen-like model; (+3/+2) shallow, about 0.038 eV from the conduction-band bottom by a hydrogen-like model; (+2/+1) shallow, about 0.017 eV from the conduction-band bottom by a hydrogen-like model; (+1/0) shallow, under 0.01 eV from the conduction-band bottom by a hydrogen-like model.", "At a charge of +3, with one unpaired electron and 78% of the atoms' spin on one W, it has 6 O at 1.91 to 2.11 Å. At a charge of +6, it has 6 O at 1.75 to 2.09 Å, and one O atom has moved 1.2 Å towards it.", "At a charge of +4 it can rearrange, but the best such structure that was found misses being stable by 0.53 eV where it comes nearest: it has 6 O at 1.91 to 2.13 Å.", "The defect's own relaxation in HSE06 gained 0.20 eV at +6, 0.10 eV at +5, 0.19 eV at +4 and 0.13 eV at +3.", "At a charge of +6, +4 and +2 at least one starting structure didn't settle, or rearranged the whole cell, and is left out. Where W has a partly filled d or f shell, its levels are less sure, since its starting structures and spins are r²SCAN's, and a hybrid too can misplace such a shell. At a charge of +6 the correction for the cell's size is 1.0 eV. It takes the charge as a point, and hasn't been tested here at so high a charge, so what rests on that state is less sure than usual.", "These further numbers aren't settled. Another state at a charge of +5 isn't counted, since some of the charge is in a band. If it is counted, then by HSE06's own states, at +6, +5, +4 and +3, (+6/+5) lies 0.23 eV below the conduction-band bottom, and (+5/+3) lies 0.12 eV below the conduction-band bottom. The energy of so spread an electron depends on the cell. At its one k-point, the perfect crystal's lowest empty level lies 0.35 eV above the conduction-band bottom, and the electron gains up to 0.15 eV by exchange with itself.", "The larger supercell lowers the level (+6/+3) by 0.18 eV, or 6% of the gap. That move may be false, since the charge +3 wasn't run there and got no change. In such a compound of W, HSE06's gap may be too wide as well as too narrow, and the levels' depths err with it."]}, "run_times": {"this_property": ["Our DFT code, HSE06 single point with band energies (32 atoms, 3×3×3 k-mesh, bands at 6 k-points): 4.5 min on 16 vCPUs (AMD EPYC).", "Our DFT code, r²SCAN single point with band energies (32 atoms, 54 k-points, bands at 4 k-points): 7 s on 16 vCPUs (AMD EPYC).", "Our DFT code, r²SCAN DFPT Γ-point phonons, permittivity and Born charges with their ground state (32 atoms, 36 k-points, 36-point k-mesh for the density and further k-points of its own for the field's response): 10 s on one H100 GPU.", "Our DFT code, r²SCAN DFPT Γ-point phonons with their ground state (32 atoms, 128 k-points): 2.9 min on 16 vCPUs (AMD EPYC).", "pydefect, finite-size charge corrections, 49 runs: 2 to 4 s each on 4 vCPUs (AMD EPYC), summing to 2.1 min.", "Its runs, timed or not, include those on the perfect crystal, and the semilocal search for the defect's structures."]}}